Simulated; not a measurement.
{"formula": "Sc2Mn3Si", "space_group": "P6_3/mmc", "property": "magnetic moments under pressure", "method": {"name": "r²SCAN, from cells of slightly less and more volume with the shape and atoms relaxed, at 0 K", "program": "dft", "known_error": "In our tests of r²SCAN on three strongly magnetic metals, the net moment's fall with pressure was within 12% of the measured one in two of them, but three times too small in YFe₂, and in 29 crystals whose d ln m/d ln V was 1 or more, another meta-GGA found no magnetic order in half, and typically differed by a factor of two in the rest."}, "notes": ["r²SCAN can give V, Cr or Mn moments that are too large, or that the real metal lacks, and may then make it far too soft. In one test, on ten metals in which a third or more of the atoms were of those elements and had at least 1 μB, three bulk moduli were 24 to 43% below the measured ones, and the rest within 18%.", "The remaining notes are on the crystal's structure and ground state.", "r²SCAN can give a metal moments that are too large, or that the real one lacks, and can choose the wrong order.", "r²SCAN's large moments on Mn made several metals' volumes over 5% too large in our tests."], "caution": "The crystal's structure or ground state is in some doubt; see the notes after the results.", "structure": {"cell": {"a": 5.182, "c": 8.314}, "sites": [["Sc", "4f", "1/3", "2/3", 0.0631], ["Mn", "6h", 0.8311, 0.6622, 0.25], ["Si", "2a", 0, 0, 0]], "relaxed_in": "r²SCAN", "starting_structure": "a calculated one from the Materials Project"}, "values": {"log_moment_slope_with_log_volume": 1.24, "hydrostatic_bulk_modulus_GPa": 77.6}, "ground_state": {"method": "r²SCAN", "program": "dft", "energy_above_hull_meV_per_atom": 39, "magnetic_order": "ferrimagnetic"}, "notes_on_the_results": {"notes": ["With 2% less and more volume (steps of 0.02 in ln V), and the shape and atoms relaxed, in the same magnetic order, the pressure changes by +1.62 and −1.48 GPa, which is a bulk modulus of 77.6 GPa. Each 1% of volume changes a by 0.35% and c by 0.29%.", "The integral of the spin density's size, which is 1.88 μB per atom, changes by −2.52% when squeezed and by +2.45% when stretched, so d ln m/d ln V is 1.24. The net moment changes by −0.044 and +0.044 μB per formula unit.", "The remaining notes are on the crystal's structure and ground state.", "A non-collinear magnetic order, of which none was calculated, is likely to be lower.", "In its magnetic order, a distortion strains the crystal by up to 1.9% and shifts atoms by up to 0.03 Å, which is averaged out in the structure that is given."]}, "run_times": {"this_property": ["r²SCAN relaxation in a fixed cell, 6 runs (12 atoms, 500 k-points, spin-polarised): from 25 s (1 step) to 50 s (4 steps) on 16 vCPUs (AMD EPYC), summing to 4.2 min."]}}